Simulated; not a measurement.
{"property": "charge levels of a point defect", "host": "bulk 2H-WS₂", "formula": "WS2", "space_group": "P6_3/mmc", "defect": "a vacancy of S", "symbol": "v_S", "method": "The defects' values and the gaps are calculated by DFT, and not measured. The main ones are the hybrid HSE06's, with r²SCAN's beside them where those were obtained. The program is the DFT code, a plane-wave PAW code, at 420 eV, with one mean-value k-point in each supercell. In every functional the cell is held at the measured lattice, and the host's sites and the distances between them are r²SCAN's. At each charge r²SCAN relaxed many starts in the small cell (sites, bonds made or broken, spins and random moves), and the best of those in the main cell. HSE06 then relaxed the best few at the charges that might be stable, with further starts where a carrier might settle on one atom. Charged cells have Kumagai and Oba's correction (Phys. Rev. B 89, 195205), by our own code, with the static permittivity. Band edges are the perfect crystal's in the same functional, a hybrid's from a coarse mesh plus r²SCAN's change to a fine one, and they aren't shifted to the measured gap. As a check of the size, r²SCAN's lowest structures were relaxed again in the large cell. There is no spin–orbit coupling, dispersion term or vibrational energy. Each run's spin is collinear and fixed. Open shells with no net spin were tried only on dangling bonds in a covalent crystal, or where some moments had turned over by themselves. Holes on separate anions were mostly tried only with parallel spins, so their net spin is undecided.", "known_error": "Against 60 measured levels of pairs, most of them in Si and none a deep one in an oxide, this method's HSE06 missed by 0.09 eV on average and by at most 0.42, so close levels or spins may be in the wrong order, and 14 of the 60 came out metastable or at or beyond a band's edge. Against 18 measured binding energies HSE06 missed by 0.21 eV on average and by at most 0.74, nearly always binding too strongly. Other functionals' values weren't checked against measurements. Levels in wide-gap oxides and nitrides are probably less sure, since they move with the share of exact exchange. The large cell moved about 95% of r²SCAN's levels and bindings by 0.09 eV or less, though it tends to move a layered host's further. Searching 61 defects again, with three times the random moves, found a lower state in HSE06 for 5 of them, by 0.2 to 0.5 eV, and at 7 of 183 stable charges.", "definitions": "Each charge has the lowest sites, shape and spin that were found for it, so a level may join states on unlike sites. Levels are thermodynamic. Stable charges, structures and unlabelled values are HSE06's. A level at or just beyond an edge is of a localised state, and may lie inside the real gap, above all where HSE06's is too narrow. Another functional's values are for the same charges, from its own valence band, and may lie outside its own gap. They're left out where no such state was obtained in it, or its lowest isn't counted. A state isn't counted if a carrier has over 30% of its weight spread on the far half of the atoms, so shallow, hydrogen-like levels are missing, and such a donor or acceptor shows as charged across the gap. Nor is one in which the host breaks down at an extreme charge, by joining its anions with more holes than the parts bring or by further atoms leaving their sites, though most that have a milder charge's shape do count, as do most pairs with v_O at +2. Such states weren't searched in full. A state's energy is its cell's less the perfect cell's, with its electrons exchanged at the valence band's top and no reservoir for its atoms. Its nearest atoms are in Å from its middle. An atom's moment is the spin in its share of the cell, which can be a neighbour's dangling bond's. A small v is a vacancy.", "notes_with_values_in_HSE06_unless_they_name_another_method": [], "band_gap_eV": {"HSE06": 1.51, "r2SCAN": 1.09}, "stable_charges_in_HSE06": [0, -1], "charge_transition_levels": [{"transition": "(0/-1)", "above_valence_band_eV": {"HSE06": 1.09, "r2SCAN": 0.89, "r2SCAN_in_the_large_cell": 0.86}, "below_conduction_band_in_HSE06_eV": 0.42}], "states": [{"method": "HSE06", "charge": 0, "stable_for_fermi_levels_eV": [0.0, 1.09], "net_spin_μB": 0, "structure": "A 3-fold site of S is empty.", "energy_eV": {"HSE06": 905.536}, "of_which_Kumagai_Oba_correction_eV": 0, "nearest_atoms": ["W 1.50 0.87 -1.62", "W -0.01 -1.74 -1.61", "W -1.52 0.87 -1.61", "S 3.06 0.00 -0.03", "S 1.53 2.66 -0.03", "S 1.53 -2.66 -0.03", "S -1.54 -2.65 -0.02", "S -3.08 0.00 -0.02", "S -1.54 2.66 -0.03", "S -0.01 0.00 -3.21"]}, {"method": "HSE06", "charge": -1, "stable_for_fermi_levels_eV": [1.09, 1.51], "net_spin_μB": 1, "structure": "A 3-fold site of S is empty. Its largest moments, in μB, are 0.46 on W and 0.42 on W.", "energy_eV": {"HSE06": 906.628}, "of_which_Kumagai_Oba_correction_eV": 0.252, "nearest_atoms": ["W 1.48 -0.86 -1.59", "W -1.51 -0.94 -1.64", "W 0.05 1.79 -1.64", "S -3.05 -0.02 -0.04", "S 3.06 0.01 -0.02", "S -1.51 2.66 -0.04", "S 1.52 -2.66 -0.02", "S -1.53 -2.69 -0.02", "S 1.56 2.67 -0.02", "S -0.01 0.01 -3.20"]}, {"method": "HSE06", "charge": -2, "stable_for_fermi_levels_eV": null, "net_spin_μB": 0, "structure": "A 3-fold site of S is empty.", "energy_eV": {"HSE06": 908.417}, "of_which_Kumagai_Oba_correction_eV": 0.783}], "search": {"charges_tried": [-4, -3, -2, -1, 0, 1, 2], "r2SCAN_relaxations_in_the_small_cell": 326, "r2SCAN_relaxations_in_the_main_cell": 10, "HSE06_relaxations": 3}, "host_crystal": {"lattice": "measured (Schutte et al., Journal of Solid State Chemistry, 1987, doi:10.1016/0022-4596(87)90057-0), with the atoms relaxed in r²SCAN", "primitive_cell_Å": ["3.1530 0.0000 0.0000", "-1.5765 2.7306 0.0000", "0.0000 0.0000 12.3230"], "atoms_Å": ["W 0.0000 1.8204 3.0808", "W 1.5765 0.9102 9.2423", "S 0.0000 1.8204 7.6779", "S 1.5765 0.9102 4.6451", "S 1.5765 0.9102 1.5164", "S 0.0000 1.8204 10.8066"], "static_permittivity_in_r2SCAN_xx_yy_zz": [13.4, 13.4, 5.8], "supercells": {"small": {"atoms": 72, "nearest_image_Å": 10.9}, "main": {"atoms": 120, "nearest_image_Å": 12.6, "matrix": [[0, -4, 0], [1, 0, 1], [-5, -3, 0]], "k_point": [0.23, 0.27, 0.25]}, "large": {"atoms": 240, "nearest_image_Å": 17.6}}}, "run_times": ["search of many r²SCAN relaxations, four at a time, in the small cell, 7 runs (71 atoms): 595 to 2,548 s each on 16 vCPUs (AMD EPYC).", "r²SCAN relaxation, in the main cell, 11 runs: 48 to 222 s each on 8 vCPUs (AMD EPYC).", "HSE06 band edges, in the primitive cell (6 atoms): 13 s on 32 vCPUs (AMD EPYC).", "r²SCAN band edges, in the primitive cell, 2 runs (6 atoms): 6 to 11 s each on 32 vCPUs (AMD EPYC).", "HSE06 relaxation, in the main cell, 4 runs: 6 to 11 s each on one H100.", "r²SCAN relaxation, in the large cell, 4 runs: 4 to 8 s each on one H100."]}